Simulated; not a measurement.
{"formula": "LaMg3Bi3", "space_group": "R-3", "property": "point defect", "of": {"defect": "Bi vacancy"}, "method": {"name": "DD-RSH-CAM supercell at one k-point, with the atoms held where r²SCAN+rVV10 left them after a search in PBEsol, and corrected for its size", "program": "VASP 6.6.1, with our DFT code for the band gap and the permittivities, our DFT code for the step to the valence-band top, and pydefect 0.10.1 for the correction", "known_error": "Seven anion vacancies' levels were 0.2 eV from measured ones on average. Any check of this hybrid's levels against measurement, here or in the notes, used r²SCAN's step from the supercell's highest filled level to the valence-band top. None was repeated with the hybrid's own step, which is used here. That step is calculated in our DFT code, and is taken to be the same in VASP."}, "notes": ["Charges from +3 to −1 were calculated, in a supercell of 56 atoms whose images lie 12.2 Å apart. There, at one mean-value k-point, away from Γ, VASP relaxed eleven defect structures with PBEsol, and then, with r²SCAN+rVV10, the best at each charge that the defect held. A relaxation stops, often at its first step in the second functional, once it is predicted to gain under 4 meV more in the first or 8 meV in the second, and that gain is counted. One that runs out of steps may have up to 50 meV left. The size correction (after Kumagai and Oba) uses a static permittivity of 18 to 24 by axis.", "The remaining notes are on the crystal's structure and ground state.", "Without spin–orbit coupling, the gap in r²SCAN+rVV10 of a compound of Pb, Bi or Po can be far wider than the real one, as it is in PbTe and Bi₂Te₃.", "With spin–orbit coupling a gap in r²SCAN+rVV10 is usually too narrow, so it needn't be nearer the real one than the gap without."], "caution": "Some of these results are doubtful; see the notes after them.", "structure": {"cell": {"a": 8.25, "c": 22.95}, "sites": [["La", "6c", 0, 0, 0.1663], ["Mg", "18f", 0.0022, 0.3343, 0.6235], ["Bi", "18f", 0.0014, 0.3319, 0.42]], "relaxed_in": "r²SCAN+rVV10", "starting_structure": "a guess, made by putting other elements into another crystal's structure, and relaxing or resizing it with learned potentials"}, "values": {"host_band_gap_eV": 0.94, "stable_charges": [1, 0], "further_charges_may_be_stable": true, "transition_levels": [{"charges": "+1/0", "above_valence_band_eV": 0.73, "below_conduction_band_eV": 0.2}]}, "ground_state": {"method": "r²SCAN+rVV10", "program": "our DFT code", "energy_above_hull_meV_per_atom": 0, "magnetic_order": "none"}, "notes_on_the_results": {"notes": ["VASP then ran DD-RSH-CAM on four of the defect's structures and on the perfect cell, with the atoms held. Those are the states that were stable in r²SCAN or might become so, and the hybrid hasn't tested any other charge. The valence-band top is the perfect cell's highest level, moved by DD-RSH-CAM's own step from its k-point to the true top, and the gap of 0.9 eV is DD-RSH-CAM's by our DFT code. These values leave out spin–orbit coupling, which narrows the ground state's gap by 0.48 eV. The step from the perfect cell's highest filled level to the valence-band top is 0.24 eV, by two DD-RSH-CAM runs in our DFT code on r²SCAN+rVV10's structures: the perfect supercell at its one k-point, and the crystal's own cell on a k-mesh. Having only one k-point shifts that level, usually downwards through the exact exchange, and counting the step from it cancels that error. DD-RSH-CAM's share of exact exchange falls from 100% at short range to 8% at long range, which is the inverse of the crystal's electronic permittivity, and is half way between at 0.4 Å.", "A charge of −1 isn't counted, since its last carriers may belong to the host, and stay near the defect only in so small a cell. But it may be a real state of the defect.", "As the Fermi level rises through the gap, the defect's charge seems to go from +1 to 0, then −1. (+1/0) lies 0.73 eV above the valence-band top and 0.20 eV below the conduction-band bottom. (0/−1) isn't settled, and came out 0.84 eV above the valence-band top and 0.10 eV below the conduction-band bottom.", "Counting from the valence-band top, the study from r²SCAN+rVV10's energies, in HSE06's gap of 1.0 eV, has (+1/0) at 0.72 eV. That puts (+1/0) 0.33 eV below HSE06's conduction-band bottom.", "At a charge of +1, its 4 nearest Mg (at first 2.91 to 2.98 Å away) move by up to 0.3 Å inwards, and its 2 nearest La (at first 3.31 Å away) move about 0.15 Å outwards. At a charge of 0, with one unpaired electron and 53% of the atoms' spin on three La, one Mg and one Bi, its 4 nearest Mg (at first 2.91 to 2.98 Å away) move by up to 0.1 Å outwards and 0.4 Å inwards, and its 2 nearest La (at first 3.31 Å away) move about 0.05 Å outwards. At a charge of −1, its 4 nearest Mg (at first 2.91 to 2.98 Å away) move by up to 0.1 Å outwards and 0.5 Å inwards, and its 2 nearest La (at first 3.31 Å away) move about 0.05 Å inwards.", "Much of the conduction-band bottom lies on La, whose 4f levels r²SCAN+rVV10 misplaces, so the defect's levels are less sure than usual."]}, "run_times": {"this_property": ["Our DFT code, r²SCAN DFPT permittivity and Born charges with their ground state (14 atoms, 4×4×4 k-mesh, 6×6×6 k-mesh for the density and further k-points of its own for the field's response): 2.8 min on 16 vCPUs (AMD EPYC).", "Our DFT code, RPA@r²SCAN dielectric matrix at one q-point with its ground state (14 atoms, 1 k-point, 1,881 empty bands, 150 eV screening cutoff): 20 s on 16 vCPUs (AMD EPYC).", "Our DFT code, DD-RSH-CAM single point (14 atoms, 50 k-points): 1.9 min on 16 vCPUs (AMD EPYC).", "Our DFT code, DD-RSH-CAM's screened stand-in single point with band energies (14 atoms, 50 k-points, bands at 2 k-points): 5.2 min on 16 vCPUs (AMD EPYC).", "Our DFT code, r²SCAN single point, 2 runs (14 atoms): 7 s (25 k-points) and 18 s (98 k-points) on 4 vCPUs (AMD EPYC).", "Our DFT code, r²SCAN single point with band energies, 2 runs (14 atoms, 25 k-points): 8 s (bands at 32 k-points) and 15 s (bands at 44 k-points) on 16 vCPUs (AMD EPYC).", "Our DFT code, r²SCAN single point with band energies (14 atoms, 25 k-points, bands at 15 k-points): 11 s on 4 vCPUs (AMD EPYC).", "Our DFT code, HSE06 single point with band energies (14 atoms, 50 k-points, bands at 1 k-point): 2.5 min on 16 vCPUs (AMD EPYC).", "Our DFT code, r²SCAN single point with band energies (14 atoms, 50 k-points, bands at 4 k-points): 26 s on 4 vCPUs (Intel Xeon).", "Our DFT code, r²SCAN DFPT Γ-point phonons, permittivity and Born charges with their ground state (14 atoms, 4×4×4 k-mesh, 6×6×6 k-mesh for the density and further k-points of its own for the field's response): 3.4 min on 16 vCPUs (AMD EPYC).", "pydefect, finite-size charge corrections, 15 runs: 2 to 3 s each on 4 vCPUs, summing to 37 s.", "Our DFT code, DD-RSH-CAM single point of the perfect supercell for the step to the valence-band top (56 atoms, 1 k-point): 71 s on 16 vCPUs (Intel Xeon).", "Our DFT code, DD-RSH-CAM single point with band edges for the step to the valence-band top (14 atoms, 64 k-points): 78 s on 16 vCPUs (Intel Xeon).", "Its runs, timed or not, include those on the perfect crystal, and the semilocal search for the defect's structures."]}}